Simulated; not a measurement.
{"formula": "Zn2VN3", "space_group": "Cmc2_1", "property": "point defect", "of": {"defect": "Zn on N's site", "site": ["N", "4a", 0, 0.3548, 0.8453]}, "method": {"name": "r²SCAN supercell at one k-point, searched from several starting structures in PBEsol, relaxed in VASP, given its energies by single points in our DFT code, corrected for its size, and set against HSE06's band edges", "program": "VASP 6.6.1 for the supercells' structures, with our DFT code for their energies, our DFT code for the band edges and the permittivity, and pydefect 0.10.1 for the correction", "known_error": "This sort of defect wasn't checked systematically, but donors' levels deeper than 0.1 eV were 0.4 eV from measured ones on average, and anion vacancies' 0.6 eV; formation energies were 0.5 eV off for Schottky and Frenkel pairs, nearly all in halides, and a like calculation of neutral oxygen vacancies was 0.8 eV off. All those tests but the oxygen vacancies' had VASP's energies for the supercells, and not our DFT code's. The cells weren't relaxed again in our DFT code, which would usually change the energies only slightly. A capture's relaxation and emission peak are more sensitive to that."}, "notes": ["The remaining notes are on the crystal's structure and ground state.", "The gap in r²SCAN is typically 20 to 30% too narrow, by our tests."], "caution": "Some of these results are doubtful; see the notes after them.", "values": {"host_band_gap_eV": 2.35, "stable_charges": [3, 2, 1, 0], "further_charges_may_be_stable": true, "transition_levels": [{"charges": "+3/+2", "above_valence_band_eV": null, "below_conduction_band_eV": null}, {"charges": "+2/+1", "above_valence_band_eV": null, "below_conduction_band_eV": null}, {"charges": "+1/0", "above_valence_band_eV": null, "below_conduction_band_eV": null}], "formation_energy_with_fermi_level_at_valence_band_top_eV": {"+3": null, "+2": null, "+1": 2.03, "0": null}, "formation_energy_with_fermi_level_in_mid_gap_eV": null, "growth_for_these_energies": {"chemical_potentials_from_elements_at_0_K_eV": {"Zn": 0.0, "N": -0.43}, "in_equilibrium_with": ["elemental Zn", "solid VN from the Materials Project"]}, "unpaired_electrons": {"+3": null, "+2": null, "+1": 2}}, "structure": {"cell": {"a": 9.475, "b": 5.555, "c": 5.225}, "sites": [["Zn", "8b", 0.1665, 0.1642, 0], ["V", "4a", 0, 0.337, 0.4885], ["N", "4a", 0, 0.3548, 0.8453], ["N", "8b", 0.1524, 0.1803, 0.3869]], "relaxed_in": "r²SCAN", "starting_structure": "a calculated one from the Materials Project"}, "ground_state": {"method": "r²SCAN", "program": "our DFT code", "energy_above_hull_meV_per_atom": 0, "magnetic_order": "none"}, "notes_on_the_results": {"notes": ["Charges from +3 to −3 were calculated, in a supercell of 72 atoms whose images lie 9.5 Å apart. There, at one mean-value k-point, away from Γ, VASP relaxed 23 defect structures with PBEsol, and then, with r²SCAN, the best at each charge that the defect held. A relaxation stops, often at its first step in the second functional, once it is predicted to gain under 4 meV more in the first or 8 meV in the second, and that gain is counted. One that runs out of steps may have up to 50 meV left. The size correction (after Kumagai and Oba) uses a static permittivity of 14.6 to 17.3 by axis. Of two sites it is on the one that is lowest at a charge of −3, by 0.52 eV in PBEsol. Its other charges were started only there, and on another site its levels may differ.", "Aligned by the mean electrostatic potential, HSE06's valence-band top lies 0.55 eV below r²SCAN's, and its conduction-band bottom 0.35 eV above r²SCAN's, whose gap is 1.44 eV with the supercell's settings. Unless it is said below, a deep level stays put while those edges move, so its depth changes by that edge's shift.", "The formation energies and levels are from single points in our DFT code with r²SCAN, at the same k-point, on the structures that VASP relaxed: the perfect cell's and the defect's at charges of +3, +2, +1, 0 and −1. The elements' energies are our DFT code's too, as the chemical potentials are. The structures, the spins, the orbitals that decide which states count, the band masses and the relaxation that follows a capture are VASP's. So are r²SCAN's own gap and band edges above.", "The level (+1/0) isn't given: a further electron may well be held like the one before it, but this method can't show how deeply. It isn't known whether the defect can turn negative.", "At a charge of +1, with two unpaired electrons and 73% of the atoms' spin on three V, it has 2 N at 2.17 to 2.47 Å, 2 Zn at 2.45 to 2.50 Å and 2 V at 2.47 to 2.63 Å, where N had 2 V at 1.87 Å and 2 Zn at 2.06 Å, and lies 0.8 Å off the site, and one V atom has moved 1.2 Å away from the defect's site. At a charge of +2, with one unpaired electron and 69% of the atoms' spin on two V, it has 2 N at 2.16 to 2.46 Å, 2 Zn at 2.47 to 2.54 Å and 1 V at 2.48 Å, where N had 2 V at 1.87 Å and 2 Zn at 2.06 Å (of which 1 V is now 2.68 Å away), and lies 0.9 Å off the site, and one V atom has moved 1.2 Å away from the defect's site. At a charge of +3, it has 4 N at 2.30 to 2.55 Å, 2 Zn at 2.45 Å and 1 V at 2.55 Å, where N had 2 V at 1.87 Å and 2 Zn at 2.06 Å (of which 1 V is now 2.91 Å away), and lies 1.1 Å off the site, and one V atom has moved 1.1 Å away from the defect's site.", "By these energies the crystal can't form from N₂ at 1000 K and 1 bar (−1.03 eV for N), so the growth that needs the least of that gas is taken, whether or not it is the best.", "These further numbers aren't settled. By r²SCAN's own states, at +3, +2, +1, 0 and −1, (+1/0) lies 0.19 eV inside the conduction band. A carrier in a wide orbital is counted from its band edge there, and moves with it from r²SCAN to HSE06. The energy of so spread an electron depends on the cell. At its one k-point, the perfect crystal's lowest empty level lies 0.26 eV above the conduction-band bottom.", "A separate search, for the crystal's doping limits, found this defect lower at a charge of +4, +3 and +2 (for a charged state, that is VASP's energy plus the two codes' difference in this study), though perhaps on another site. So a stable charge or a level may be missing or wrong here.", "These numbers aren't settled, and are only for information. With the Fermi level at the valence-band top, the formation energy came out at 4.34 eV or less at a charge of 0 and 7.76 eV at −1. A bound isn't a run's energy, but that of the next charge with a weakly bound carrier added.", "With the Fermi level near enough to the valence-band top its energy is below zero, so it would form until it had pushed the Fermi level back. The supercell's shape and volume were held, and the strain around this Zn reaches its images, so the formation energies may be too high or too low.", "No charge more positive than +3 was calculated, though it may reach one, so a level may be missing, and the formation energy too high. Each charge's spin was chosen at a k-point that splits degenerate levels, and in PBEsol unless another came close there, so a higher one may be the true one. Only the nearest neighbours are listed, so longer bonds may be left out.", "At some charges this defect may have a lower structure than the one that is described here, on this site or another. So the values that this is likeliest to change aren't given, and the others are for the structures that were found."]}, "run_times": {"this_property": ["Our DFT code, r²SCAN single point (12 atoms, 72 k-points): 14 s on 4 vCPUs (Intel Xeon).", "Our DFT code, HSE06 single point with band energies (12 atoms, 5×5×5 k-mesh, bands at 5 k-points): 86 s on 16 vCPUs (AMD EPYC).", "Our DFT code, r²SCAN single point with band energies (12 atoms, 126 k-points, bands at 4 k-points): 11 s on 4 vCPUs (Intel Xeon 6975P-C).", "Our DFT code, r²SCAN DFPT Γ-point phonons, permittivity and Born charges with their ground state (12 atoms, 5×5×5 k-mesh, further k-points of its own for the field's response): 2.1 min on 4 vCPUs (Intel Xeon 6975P-C).", "pydefect, finite-size charge corrections, 26 runs: 2 to 3 s each on 4 vCPUs, summing to 59 s.", "Our DFT code, r²SCAN single point, 6 runs (72 atoms, 1 k-point): from 16 s (charged cell) to 76 s (spin-polarised, charged cell) on 4 vCPUs (Intel Xeon), summing to 4.3 min.", "Its runs, timed or not, include those on the perfect crystal, and any on an element, but not those behind its hull of competing phases."]}}